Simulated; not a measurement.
{"formula": "Fe5Co", "space_group": "P4/mmm", "property": "magnetic moments under pressure", "method": {"name": "r²SCAN, from cells of slightly less and more volume with the shape and atoms relaxed, at 0 K", "program": "dft", "known_error": "In our tests of r²SCAN on three strongly magnetic metals, the net moment's fall with pressure was within 12% of the measured one in two of them, but three times too small in YFe₂, and in 29 crystals whose d ln m/d ln V was 1 or more, another meta-GGA found no magnetic order in half, and typically differed by a factor of two in the rest."}, "notes": ["The remaining notes are on the crystal's structure and ground state.", "r²SCAN puts the magnetic metals Cr, Fe and Co too low in energy beside many of their compounds, so one that has been made can seem unstable, most of all where that element is among its competing phases.", "r²SCAN can give a metal moments that are too large, or that the real one lacks, and can choose the wrong order."], "structure": {"cell": {"a": 2.839, "c": 8.613}, "sites": [["Fe", "1a", 0, 0, 0], ["Fe", "2g", 0, 0, 0.3374], ["Fe", "2h", 0.5, 0.5, 0.1666], ["Co", "1d", 0.5, 0.5, 0.5]], "relaxed_in": "r²SCAN", "starting_structure": "a calculated one from the Alexandria database"}, "values": {"log_moment_slope_with_log_volume": 0.46, "hydrostatic_bulk_modulus_GPa": 191}, "ground_state": {"method": "r²SCAN", "program": "dft", "energy_above_hull_meV_per_atom": 1, "magnetic_order": "ferromagnetic"}, "notes_on_the_results": {"notes": ["With 2% less and more volume (steps of 0.02 in ln V), and the shape and atoms relaxed, in the same magnetic order, the pressure changes by +4.04 and −3.59 GPa, which is a bulk modulus of 191 GPa. Each 1% of volume changes a by 0.30% and c by 0.39%.", "The integral of the spin density's size, which is 2.83 μB per atom, changes by −0.88% when squeezed and by +0.94% when stretched, so d ln m/d ln V is 0.46. The net moment changes by −0.088 and +0.103 μB per formula unit."]}, "run_times": {"this_property": ["r²SCAN relaxation in a fixed cell, 5 runs (6 atoms, 1,152 k-points, spin-polarised): from 9 s (2 steps) to 15 s (4 steps) on 16 vCPUs (AMD EPYC), summing to 60 s."]}}